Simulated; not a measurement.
{"formula": "Y4Ag", "space_group": "I4/mmm", "property": "altermagnetism and spin splitting", "method": {"name": "r²SCAN", "program": "dft", "known_error": "Its classing of a given order agreed with a second analysis for all 137 antiferromagnets in our tests, so it is as sure as the calculated order and structure."}, "caution": "The crystal's structure or ground state is in some doubt; see the notes after the results.", "values": {"is_altermagnet": false, "largest_spin_moment_within_a_sphere_μB": 0.14}, "structure": {"cell": {"a": 3.618, "c": 22.68}, "sites": [["Y", "4e", 0, 0, 0.194], ["Y", "4e", 0, 0, 0.4195], ["Ag", "2a", 0, 0, 0]], "relaxed_in": "r²SCAN", "starting_structure": "a calculated one from the Alexandria database"}, "ground_state": {"method": "r²SCAN", "program": "dft", "energy_above_hull_meV_per_atom": 42, "magnetic_order": "antiferromagnetic"}, "notes_on_the_results": {"notes": ["In the calculated order, spins are opposed in half of the Y2–Y2 pairs at 3.62 Å and in none at 3.65 Å. An element's sites are numbered as they come in the structure. The real crystal's pattern can be another.", "It isn't an altermagnet, since a translation takes one spin's atoms to the other's, which makes the two spins' bands the same at every k-point. None of the orders that were searched is one.", "The remaining notes are on the crystal's structure and ground state.", "DFT often gives a metal weak moments that the real one lacks, so this one's may not be real."]}}